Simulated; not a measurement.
{"formula": "La2Si3O9", "space_group": "C2/m", "property": "surface energy and band edges", "of": {"face": "(1 0 0)", "termination": "O, with LaO at 0.39 Å beneath it as cut"}, "method": {"name": "r²SCAN on a slab, with HSE06 for the band edges that are marked so", "program": "dft", "known_error": "In our tests on ten faces, ionisation energies were on average 0.4 eV off in HSE06 and 0.8 in r²SCAN, and up to 1.1 and 1.7 too low (MgO), and seven faces' affinities 0.3 and 0.4 eV off on average, and up to 0.9 and 1.2; the surface energy is untested."}, "notes": ["The band edges are the crystal's own, and leave out the face's states in the gap.", "The slab is bare and stoichiometric. A learned potential (PET-OMat) chose its cut and starting positions, from which r²SCAN relaxed it, with its middle held. A reconstruction may have been missed.", "The remaining notes are on the crystal's structure and ground state.", "The gap in r²SCAN is typically 20 to 30% too narrow, by our tests."], "caution": "The crystal's structure or ground state is in some doubt; see the notes after the results.", "values": {"surface_energy_J_per_m2": 1.36, "ionisation_energy_eV": 6.39, "electron_affinity_eV": 1.26, "ionisation_energy_hse06_eV": 7.11, "electron_affinity_hse06_eV": 0.72, "gap_at_face_eV": 4.42, "filled_surface_states_above_valence_top_eV": 0.31, "empty_surface_states_below_conduction_bottom_eV": 0.4, "tensile_surface_stress_averaged_over_directions_N_per_m": 1.5, "outer_atoms_move_out_from_slab_middle_A": {"O": 0.13}}, "structure": {"cell": {"a": 16.621, "b": 5.489, "c": 7.393, "beta": 111.34}, "sites": [["La", "4i", 0.1135, 0, 0.7141], ["La", "4i", 0.2102, 0, 0.3296], ["Si", "4g", 0, 0.2367, 0], ["Si", "4i", 0.3314, 0, 0.9566], ["Si", "4i", 0.4316, 0, 0.5732], ["O", "4h", 0, 0.2976, 0.5], ["O", "4i", 0.0222, 0, 0.1703], ["O", "4i", 0.2636, 0, 0.7375], ["O", "4i", 0.2877, 0, 0.1155], ["O", "4i", 0.4761, 0, 0.8238], ["O", "8j", 0.1083, 0.2541, 0.0134], ["O", "8j", 0.1436, 0.2792, 0.4876]], "relaxed_in": "r²SCAN", "starting_structure": "a calculated one from the Alexandria database", "slab": {"atoms": 84, "thickness_A": 23.2, "surface_cell": {"a": 5.49, "b": 7.39, "gamma": 90.0}}}, "ground_state": {"method": "r²SCAN", "program": "dft", "energy_above_hull_meV_per_atom": 71, "magnetic_order": "none"}, "notes_on_the_results": {"notes": ["The cut breaks 24.6 La–O (2.38 to 2.82 Å) bonds per nm², besides 4.9 La–O (3.31 Å) contacts, for the two new faces together.", "The remaining notes are on the crystal's structure and ground state.", "Another structure of this formula, one from the Materials Project in space group P6_3/m, lies 29 meV per atom below the crystal."]}, "run_times": {"this_property": ["The learned potential PET-OMat, first guess at the structure, which DFT may not use (28 atoms): 15 s on 4 vCPUs (Intel Xeon).", "The learned potential PET-OMat, screening and relaxations of candidate slabs, 3 runs (at most 128 atoms): from 4.8 min (1 face) to 23 min (15 faces) on 16 vCPUs (AMD EPYC), summing to 34 min.", "r²SCAN relaxation in a fixed cell, 6 runs (cell with vacuum): from 2.4 min (56 atoms, 6 k-points, 9 steps) to 43 min (168 atoms, 4 k-points, 12 steps) on 16 vCPUs, summing to 68 min.", "r²SCAN single point, 8 runs (cell with vacuum): from 21 s (56 atoms, 6 k-points) to 3.4 min (168 atoms, 6 k-points) on 16 vCPUs, summing to 9.2 min.", "r²SCAN single point, 4 runs: from 14 s (28 atoms, 48 k-points) to 61 s (56 atoms, 6 k-points, cell with vacuum) on 4 vCPUs (Intel Xeon), summing to 2.0 min.", "r²SCAN single point with band energies, 3 runs (cell with vacuum): from 3.8 min (84 atoms, 12 k-points, bands at 29 k-points) to 15 min (168 atoms, 6 k-points, bands at 17 k-points) on 16 vCPUs, summing to 24 min.", "r²SCAN single point with band energies, 2 runs (28 atoms, bands at 1 k-point): 12 s (16 k-points) and 18 s (36 k-points) on 4 vCPUs (Intel Xeon).", "HSE06 single point with band energies (28 atoms, 16 k-points, bands at 2 k-points): 73 s on 16 vCPUs (AMD EPYC).", "HSE06 single point (112 atoms, 2 k-points, cell with vacuum): 31 min on 32 vCPUs (AMD EPYC).", "HSE06 single point, 2 runs (56 atoms, 6 k-points, cell with vacuum): 26 to 29 min each on 16 vCPUs (Intel Xeon).", "Together these used 68 vCPU-hours.", "These runs were for 3 cuts of its faces together."]}}